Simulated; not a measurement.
{"formula": "RuP2", "space_group": "Pnnm", "property": "electric field gradients and quadrupole couplings", "method": {"name": "r²SCAN", "program": "dft", "known_error": "In our tests on 74 crystals, 83 quadrupole couplings of various elements lay typically 10% from the measured ones, and within 25% four times in five, though small ones can be far off."}, "notes": ["The gradients are for atoms at rest. Vzz is the tensor's principal value of largest size. A coupling is the size of eQVzz/h, for the isotope's tabulated quadrupole moment Q (Stone, IAEA, INDC(NDS)-0833, 2021)."], "caution": "Some of these results are doubtful; see the notes after them.", "structure": {"cell": {"a": 5.116, "b": 5.902, "c": 2.896}, "sites": [["Ru", "2a", 0, 0, 0], ["P", "4g", 0.1628, 0.3736, 0]], "relaxed_in": "r²SCAN", "starting_structure": "a measured one from the Crystallography Open Database"}, "values": {"sites": {"Ru": {"Vzz_1e21_V_per_m2": 16.9, "asymmetry": 0.89, "Vzz_axis": "along c", "isotope": "101Ru", "quadrupole_coupling_size_MHz": 187, "highest_NQR_line_MHz": 50.4}, "P": {"Vzz_1e21_V_per_m2": -7.95, "asymmetry": 0.68}}}, "ground_state": {"method": "r²SCAN", "program": "dft", "energy_above_hull_meV_per_atom": 0, "magnetic_order": "none"}, "notes_on_the_results": {"notes": ["By Löwdin's projections, Ru's d orbitals hold 7.39 electrons, and dxy + dx²−y² − (dxz + dyz)/2 − dz² is +0.23, with z along the axis of Vzz. These counts move charge from anions to cations, so they compare only between sites with like neighbours, and to about 0.03 electron. A positive imbalance makes Vzz more positive, but uneven p orbitals, which aren't counted, often outweigh it.", "Where the asymmetry is near 1, Vzz's sign and axis say little.", "The remaining notes are on the crystal's structure and ground state.", "At its size, the gap in r²SCAN is typically 20 to 40% too narrow, by our tests, and can be under half the real one."]}, "run_times": {"this_property": ["r²SCAN single point with electric field gradients (6 atoms, 450 k-points): 7 s on 4 vCPUs (Intel Xeon).", "r²SCAN single point (6 atoms, 450 k-points): 8 s on 4 vCPUs (Intel Xeon).", "Together these used 60 vCPU-seconds."]}}